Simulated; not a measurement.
{"material": "amorphous Si₅₆Al₃₈Ca₆ oxide", "nominal_atomic_percent": {"Al": 13.82, "Ca": 2.18, "O": 63.64, "Si": 20.36}, "how_its_cells_were_made": "The learned potential PET-MAD-S 1.6 cooled 6 melts of about 101 atoms (starting temperature 4000 to 4200 K) at 87 to 93 K/ps, with its pressure corrected to DFT's, to 45% of their starting temperature, and then to 300 K in a few ps. VASP, in r²SCAN+rVV10 without spin, then relaxed each glass's atoms and volume at 0 K. Springs kept the hot anions from pairing. So fast a quench leaves more disorder than a real glass has, and the composition may really crystallise or unmix.", "cell": "Number 1 of 6. One cell's values scatter about the glass's.", "atoms_in_the_cell": {"Al": 14, "Ca": 2, "O": 63, "Si": 20}, "structure": {"method": "A learned potential's quench, last relaxed in r²SCAN+rVV10 by our DFT code.", "cubic_cell_side_angstrom": 11.339, "positions_angstrom": {"Al": [[4.99, 9.22, 10.84], [2.31, 2.69, 9.55], [7.26, 7.61, 0.44], [1.26, 10.33, 2.77], [8.91, 3.19, 3.97], [9.29, 3.17, 7.36], [1.74, 5.78, 10.5], [3.97, 4.72, 1.02], [4.42, 3.21, 3.17], [4.6, 6.73, 9.99], [5.66, 5.39, 7.86], [3.54, 7.44, 6.85], [3.41, 4.15, 6.22], [7.18, 4.05, 1.77]], "Ca": [[4.6, 6.21, 4.21], [4.14, 1.12, 0.67]], "O": [[5.63, 7.57, 11.15], [8.86, 1.61, 7.87], [0.06, 0.51, 10.78], [4.74, 3.9, 7.47], [3.05, 3.2, 1.99], [6.55, 0.82, 4.82], [8.79, 10.63, 6.69], [3.31, 5.88, 6.1], [6.12, 9.91, 9.79], [1.75, 4.28, 9.64], [10.04, 6.89, 2.01], [3.79, 1.96, 9.03], [0.17, 9.15, 2.09], [1.03, 7.0, 3.23], [0.49, 1.17, 6.06], [4.64, 6.8, 8.19], [4.95, 10.23, 0.95], [3.61, 8.51, 10.05], [10.77, 11.05, 8.28], [2.22, 3.08, 6.83], [5.36, 1.4, 6.99], [6.19, 10.26, 6.63], [10.21, 8.12, 4.27], [1.18, 1.51, 8.6], [3.52, 5.79, 10.99], [7.29, 3.56, 0.13], [8.03, 6.7, 3.74], [0.17, 11.21, 3.79], [7.65, 8.63, 8.01], [5.06, 1.64, 2.78], [8.56, 3.85, 5.59], [7.06, 8.71, 1.76], [8.42, 4.59, 7.92], [10.25, 2.19, 4.16], [9.13, 6.44, 6.05], [1.1, 5.74, 0.78], [1.56, 2.09, 3.88], [2.45, 8.49, 7.65], [0.99, 4.47, 3.02], [7.62, 6.04, 1.22], [2.61, 9.66, 3.62], [4.12, 8.26, 5.38], [1.38, 7.32, 9.76], [6.27, 2.68, 9.18], [8.2, 8.34, 10.55], [6.94, 11.27, 2.34], [4.2, 3.86, 4.7], [5.47, 4.42, 2.28], [7.48, 2.51, 3.03], [3.24, 5.79, 2.34], [4.14, 11.02, 5.3], [1.6, 10.15, 9.48], [5.91, 5.21, 9.65], [10.98, 3.34, 7.3], [5.26, 9.52, 3.48], [0.5, 2.32, 1.47], [7.8, 8.64, 5.35], [4.73, 3.45, 11.28], [8.78, 4.48, 2.69], [6.58, 5.67, 6.4], [1.87, 0.04, 1.47], [2.27, 1.77, 11.03], [8.48, 10.76, 9.33]], "Si": [[3.95, 9.61, 4.47], [1.47, 3.02, 2.58], [1.59, 5.82, 2.28], [6.06, 9.89, 2.14], [2.16, 8.61, 9.21], [6.09, 3.73, 10.42], [8.72, 6.1, 2.41], [6.54, 1.18, 3.26], [0.59, 0.06, 9.3], [1.08, 1.1, 0.55], [7.62, 9.39, 9.48], [9.21, 0.07, 8.05], [7.61, 9.53, 6.67], [0.22, 1.28, 4.46], [11.05, 7.87, 2.88], [8.85, 7.53, 4.88], [5.53, 0.21, 5.94], [8.14, 5.23, 6.47], [0.85, 2.32, 7.12], [5.03, 2.41, 8.17]]}}, "density": {"method": "The volume that VASP's r²SCAN+rVV10 gave after the learned potential's quench.", "known_error": "It was 4% from the measured density (root mean square) in 45 oxide glasses and dense films.", "g_per_cm3": 2.31}, "thermal_conductivity": {"method": "Calculated by the harmonic theory of Allen and Feldman, in r²SCAN+rVV10 without spin, by our plane-wave PAW DFT code. That relaxed the cell's atoms again at its volume, to 0.003 eV/Å, and found its force constants by perturbation theory, at 500 eV and Γ. They were interpolated to 4×4×4 wavevectors, with the long-ranged forces of the Born charges. A mode's diffusivity sums its couplings to the others by the heat flux, and we gave that sum's delta function a Gaussian's standard deviation of 1.5 meV, which is four spacings of the lower half of the modes. The modes have Bose–Einstein statistics, and the structure is frozen at every temperature. Anharmonicity, the long free paths of sound waves, any electrons' heat and a film's interfaces are left out.", "known_error": "It usually reads low, and it failed its check on films. For about 55 bulk oxide glasses at room temperature, it gave a median 0.8 of the measured value, and 0.65 to 1.1 for eight in ten. About a quarter of those were measured as diffusivities, which we multiplied by our own heat capacities. For 19 oxide and nitride films the median was 0.8 too, but that range was 0.5 to 1.6, and it predicted the changes between one laboratory's films no better than assuming none. In–Zn and In–Ga–Zn oxides read 0.45 to 0.75, and no oxide of Hf or Zr could be checked. Other temperatures are nearly unchecked, and the cold values can be much lower still, as Si₃N₄'s was at 100 K.", "at_300_k_w_per_m_k": 0.885, "along_x_y_and_z_at_300_k_w_per_m_k": [0.657, 0.979, 1.02], "by_temperature_w_per_m_k": {"100 K": 0.427, "150 K": 0.605, "200 K": 0.73, "250 K": 0.819, "300 K": 0.885, "400 K": 0.973, "500 K": 1.03, "600 K": 1.06}}, "dielectric_response": {"method": "Perturbation theory in r²SCAN+rVV10 by our DFT code, on a shifted 2×2×2 mesh, with the ions' part from the harmonic modes at Γ. One soft mode can dominate that part in a cell.", "known_error": "These weren't themselves checked against measurements. In 356 oxide cells both constants were a median 2% above those of a method in VASP, whose static constant erred by about 25% against measured oxides. That one was 1.6 to 1.8 times too high for five of nine films with much La or Zr, and only 0.4 to 0.6 of the four highest measured constants, those of Nb₂O₅, SrTa₂O₆, LaLuO₃ and a bismuth borate.", "electronic_dielectric_constant": 2.23, "static_dielectric_constant": 5.05, "mean_born_charges_e": {"Al": 2.6, "Ca": 2.28, "O": -1.62, "Si": 3.07}}, "run_times": ["r²SCAN+rVV10 relaxation, perturbation theory with a field and Allen–Feldman sums in our DFT code (99 atoms): 489 s on 16 vCPUs (AMD EPYC)."]}